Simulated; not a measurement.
{"formula": "HfSiO4", "space_group": "I4_1/amd", "property": "point defect", "of": {"defect": "F on O's site"}, "method": {"name": "HSE06 supercell at one k-point, with the atoms relaxed from where r²SCAN left them after a search in PBEsol, and corrected for its size, with r²SCAN's changes of energy in a larger supercell of 252 atoms", "program": "VASP 6.6.1, with our DFT code for the band gap and the permittivities, and pydefect 0.10.1 for the correction", "known_error": "Twenty donors' levels were 0.13 eV from measured ones on average, but the eight deeper than 0.1 eV were 0.3 off and the worst 1.2; those tests had no larger supercell and no relaxation in the hybrid."}, "notes": ["Charges from +1 to −1 were calculated, in a supercell of 96 atoms whose images lie 11.1 Å apart. There, at one mean-value k-point, away from Γ, VASP relaxed nine defect structures with PBEsol, and then, with r²SCAN, the best at each charge that the defect held. A relaxation stops, often at its first step in the second functional, once it is predicted to gain under 4 meV more in the first or 8 meV in the second, and that gain is counted. One that runs out of steps may have up to 50 meV left. The size correction (after Kumagai and Oba) uses a static permittivity of 11.6.", "Only the nearest neighbours are listed, so longer bonds may be left out.", "The remaining notes are on the crystal's structure and ground state.", "The gap in r²SCAN is typically 20 to 30% too narrow, by our tests."], "caution": "Some of these results are doubtful; see the notes after them.", "values": {"host_band_gap_eV": 7.23, "stable_charges": [1, -1], "transition_levels": [{"charges": "+1/-1", "above_valence_band_eV": 5.43, "below_conduction_band_eV": 1.81}]}, "structure": {"origin_choice": 2, "cell": {"a": 6.582, "c": 5.971}, "sites": [["Hf", "4a", 0, 0.75, 0.125], ["Si", "4b", 0, 0.25, 0.375], ["O", "16h", 0, 0.0654, 0.1949]], "relaxed_in": "r²SCAN", "starting_structure": "a measured one from the Crystallography Open Database"}, "ground_state": {"method": "r²SCAN", "program": "our DFT code", "energy_above_hull_meV_per_atom": 0, "magnetic_order": "none"}, "notes_on_the_results": {"notes": ["VASP then relaxed the perfect cell and four of the defect's structures in HSE06, on the same lattice. The perfect cell's atoms moved by up to 0.01 Å, which gained 0.01 eV, and the defect's structures were given the same moves beforehand. The valence-band top is the perfect cell's highest level, moved by r²SCAN's step from its k-point to the true top. The gap of 7.23 eV is HSE06's by our DFT code on r²SCAN's structure, less the 0.01 eV by which relaxing narrowed it at the cell's k-point. These values leave out spin–orbit coupling, which hardly changes the ground state's gap.", "With r²SCAN, VASP also relaxed the states that are stable or nearly so in a larger supercell, of 252 atoms whose images lie 14.5 Å apart, and corrected them likewise. That changed their energies by 0.00 eV at +1, −0.02 eV at 0 and +0.01 eV at −1. HSE06 wasn't run in that cell, and its energies at those charges are given the same changes.", "As the Fermi level rises through the gap, the defect's charge goes from +1 to −1. (+1/−1) lies 5.43 eV above the valence-band top and 1.81 eV below the conduction-band bottom. It takes more than one electron at once (negative U), and there the charge 0 lies 0.72 eV higher.", "Counting from the valence-band top, the study from r²SCAN's energies, in HSE06's gap of 7.24 eV on r²SCAN's structure, has (+1/−1) at 5.39 eV.", "At a charge of +1, it has 1 Si at 1.68 Å and 2 Hf at 2.29 to 2.52 Å, where O had 1 Si at 1.62 Å and 2 Hf at 2.12 to 2.26 Å. At a charge of −1, it has 2 Hf at 2.06 to 2.21 Å and 2 O at 2.37 to 2.48 Å, where O had 1 Si at 1.62 Å, 2 Hf at 2.12 to 2.26 Å and 2 O at 2.42 to 2.48 Å (of which 1 Si is now 2.76 Å away), and one Si atom has moved 1.0 Å away from the defect's site.", "The defect's own relaxation in HSE06 gained 0.00 eV at +1, 0.01 eV at 0 and 0.01 eV at −1.", "HSE06 often makes so wide a gap too narrow, by a few tenths of an eV or, in the widest, by over 2 eV, so levels may lie further from one edge or both than is given, and one just inside the true gap may be missed."]}, "run_times": {"this_property": ["Our DFT code, r²SCAN single point (12 atoms, 4×4×4 k-mesh): 4 s on 4 vCPUs (AMD EPYC 9R45).", "Our DFT code, HSE06 single point with band energies (12 atoms, 45 k-points, bands at 6 k-points): 41 s on 16 vCPUs (AMD EPYC).", "Our DFT code, r²SCAN single point with band energies (12 atoms, 192 k-points, bands at 4 k-points): 10 s on 4 vCPUs (AMD EPYC).", "Our DFT code, r²SCAN DFPT Γ-point phonons, permittivity and Born charges with their ground state (12 atoms, 4×4×4 k-mesh, further k-points of its own for the field's response): 31 s on 4 vCPUs (AMD EPYC 9R45).", "pydefect, finite-size charge corrections, 18 runs: 2 to 3 s each on 4 vCPUs, summing to 48 s.", "Its runs, timed or not, include those on the perfect crystal, and the semilocal search for the defect's structures."]}}